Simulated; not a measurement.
{"film": "amorphous Ga–Zn oxide (Ga:Zn = 1:5)", "defect": "a proton", "series": "Protons in whole cells of amorphous In–Ga–Zn oxides, from film to film", "method": "Plane-wave PAW DFT in our DFT code, at the one k-point (¼, ¼, ¼) and at the film's own fixed lattice. r²SCAN found the structures, with the middle of a smooth cutoff at 330 eV in the searches and then at 540 eV. HSE06, DD-PBE0 and HISS are single points at those structures, at 510 eV. DD-PBE0 has 1/ε∞ = 0.288 of exact exchange, by the film's calculated ε∞, and HISS is a double range-separated hybrid. An even number of electrons was relaxed without spin, and then tested for a lower magnetic state in r²SCAN, but not in the hybrids. \"HSE06, relaxed\" has each structure converged again in HSE06. The search alone was at the k-point (½, ½, ½). A site is named by the metals about its O in the perfect film. The proton was relaxed from three starts on every O, and from more on the lower ones, with no anneal of the film. The hydride was relaxed in holes throughout the cell, and again about the lowest. A minimum or a hop wasn't kept if its atoms that move over 0.5 Å are 20 or more, and form a chain across the cell, and so join their own images. A glass can relax for good when it's disturbed. So at low or limiting minima the defect was undone and the film relaxed, and any gain of over 0.05 eV was added back there, and at each minimum that is nearer to that film than to the first. That test can miss a gain, so a low site may still owe some of its depth to one. It can also find a gain that a form hadn't taken, which puts that form too high. H⁻ was also searched at a few single sites of the same cell, at (¼, ¼, ¼) and with its hops. The lowest of those forms count too where, after tests for a chain and for a gain, they lie clearly under the others in r²SCAN or in a hybrid's single point. At −1, H was also searched throughout the cell as a hydroxyl beside two electrons that metals trap, mostly by drawing two metals together as the O between them made way. That search was at (¼, ¼, ¼), and passed over any form whose undoing left the glass itself lower. Each such form has its own correction for images. It had no hops, so how fast it arises is unknown. The table's energies are r²SCAN single points at 540 eV on the search's structures. An O's lowest minimum may also be one that the search for hops came upon, and the low sites were searched hardest. The cell's lowest were relaxed again at 540 eV. A linear fit of ours, of the hybrids' energies to interatomic distances, then picked any further minima of charge +1 that a hybrid might put under the lowest, and up to three of those were converged too. One was passed over if it lay in another relaxed film, or if its own or a neighbour's undoing showed a gain in r²SCAN, or by that fit one of over half its depth in a hybrid. No value is the fit's. A formation energy has the Fermi level at the same method's conduction edge, with the atoms at rest, counts O from ½O₂ and H from ½H₂, and has Kumagai and Oba's correction for a charge's images, as the mean over the cell's converged structures at that charge. The level is the Fermi level at which the lowest forms that were found at the two charges tie, wherever they lie in the cell. It's counted from that edge, so one in the gap is negative. Lengths, charges and harmonic wavenumbers are r²SCAN's. In, Ga and Zn count as bonded to O within 2.65, 2.35 and 2.5 Å, and to H within 2.45, 2.2 and 2.25. A bond to O is broken or made if it passes that by 0.15 Å on both sides.", "film's_making": "The film is modelled by 7 cubic, periodic and stoichiometric cells of 150 atoms, with no surface and no hydrogen of their own. A learned potential cooled each from a melt, at 30 K/ps from 1,900 to 700 K, at no pressure. Most compositions were cooled more slowly, but those like this one then tend to crystallise. 1 more of this film's cells was dropped for beginning to crystallise. r²SCAN relaxed the cells to zero pressure, though a cube keeps a shear stress of about 1 GPa, and aged them: it put a vacancy (neutral, and +2) or a proton at each O, or a hydride beside each metal atom, relaxed, undid that and relaxed again, and kept any form that was over 0.04 eV lower with no O–O or metal–metal bond. A wider search can still find lower ones. A sputtered or ALD film isn't made so, and its structure may differ.", "known_errors": "In six cells of different compositions, r²SCAN's search for the proton went on with more starts at every O and about 70% more hops, which lowered the lowest site in one, by 0.06 eV. An anneal by a learned potential, of 32 ps at up to 900 K, then led to a deeper site in two, by 0.12 and 0.18 eV (9 and 15% of the long-range barrier), or in all six, by up to 0.5, if changes that span the cell count. None of those cells was of lowered density. Some of a site's depth in a hybrid may be a gain of the film's that r²SCAN lacks. The remaining tests were of defects at single sites in such films. Forms in five compositions were relaxed again in cells eight times as large, in r²SCAN at the lower cutoff and with no new search. Some bare vacancies then gave their electrons to the band, and fell by 0.4 to 1.5 eV (30% of r²SCAN's gap or more), so the small cell can hold forms that a film wouldn't. They were all three neutral ones whose filled level lay within 0.3 eV of the conduction edge, three of 13 from there to 0.7, and seven of nine at +1 within 0.6, but none of 13 deeper forms. With electrons kept at the defect, 39 levels moved by 0.05 eV (root mean square; 4% of that gap), and 81 formation energies by 0.06, but 20 others, in which more than five atoms move over 0.5 Å, by 0.18 (15%). At the same structures, 16 r²SCAN levels differed in VASP by 0.04 eV, and 40 formation energies by 0.07 (root mean squares; 3 and 5% of the gap). From each method's conduction edge, 29 levels lay on average 0.57 eV higher in r²SCAN than in the RPA with G₀W₀'s edge, and 0.40 higher in HSE06 (19 and 14% of G₀W₀'s gap). DD-PBE0's and HISS's differed from the RPA's by 2 and 5% of it (root mean squares), though their gaps are 17% wider. Those tests were made before the hydroxyl was searched at −1. With about twice the starts its energy stayed within 0.05 eV at 17 of 24 sites, fell at six, by up to 0.3 eV (about 25% of r²SCAN's gap), and rose at one, by 0.4. A site then also starts from the whole cell's other minima, which lowered about one in eight, by a median of 0.3 eV and up to 1.2. Others may be missed by as much. In cells eight times as large, 20 forms with two electrons trapped beside one H were relaxed again too. Five of the nine whose filled level lay over r²SCAN's conduction edge or within 0.3 eV of it gave them to the band, but none of 11 deeper ones. With their electrons kept, their levels moved by 0.05 eV (root mean square; 3% of r²SCAN's gap). With the hydroxyl, 13 r²SCAN levels differed in VASP by 0.02 eV (2% of the gap), and 11 lay on average 0.57 eV over the RPA's, HSE06's 0.36 over, DD-PBE0's 0.04 under and HISS's 0.06 over (19, 12, 1 and 2% of G₀W₀'s gap). The correction for images puts its whole charge at the H, which by a model of two point charges lowers its level by about 0.02 eV.", "lab_check": "We found no measured thermodynamic level or formation energy of this defect in an amorphous film, so those and their trends with composition are unchecked. r²SCAN and HSE06 make H a shallow donor in crystalline ZnO, In₂O₃ and β-Ga₂O₃, as H or muonium is observed to be, while DD-PBE0 and HISS put its (+1/−1) level 0.3 eV under β-Ga₂O₃'s conduction edge. In dense amorphous InGaZnO₄ each method makes the lowest H⁺ stabler than the lowest H⁻ up to the conduction edge, in all eight cells, and in HSE06 no neutral atom was stable at any of 58 sites, as measured carriers and muons imply. A hydroxyl beside two trapped electrons, which was searched after that check, is stabler than the cell's lowest H⁺ at the edge in one of them in DD-PBE0 and HISS, and in none in r²SCAN or HSE06. With no bar set, H⁻'s filled level there (at the 50 or so sites where it stood out from the valence band) was on average 27% shallower in HSE06 than a measured state that grows with H but may be OH's, and 3 to 6% deeper in HISS and DD-PBE0. Five of hydrogen's harmonic wavenumbers in crystalline ZnO and In₂O₃ were 5.3% from measured ones in r²SCAN (root mean square, with the stretches' anharmonicity taken out), which just misses our bar of 5%. HSE06's gap of amorphous InGaZnO₄ is 21% under measured ones, and DD-PBE0's and HISS's are 8 to 9% over.", "cell": {"name": "cell 2", "atoms": "Ga12 Zn60 O78", "side_Å": 12.43, "film's_density_g/cm³": 5.27, "defects_per_cm³": "5e+20"}, "table_in_r²SCAN": {"columns": "the O and its metals; and at its lowest minimum, H's distances to that O and to the next in Å, the furthest move of an atom of the film in Å, and the energy. Energies are in eV, over the table's lowest.", "rows": ["72 GaZn2 0.970 2.49 0.2 1.33", "73 GaZn2 0.982 2.07 1.1 0.92", "74 GaZn3 0.979 1.95 0.7 1.41", "75 GaZn3 1.002 1.68 1.1 1.31", "76 GaZn3 1.002 1.60 1.1 1.32", "77 GaZn3 1.049 1.59 1.5 1.56", "78 Zn4 0.967 2.33 0.9 1.67", "79 GaZn3 0.969 2.24 1.2 1.02", "80 GaZn2 0.985 1.93 1.2 0.66", "81 Zn4 0.972 2.09 1.6 1.32", "82 GaZn3 1.028 1.56 0.8 0.80", "83 GaZn2 0.989 1.91 0.3 0.62", "84 GaZn3 1.009 1.67 1.2 1.53", "85 Ga2Zn2 1.028 1.56 0.6 1.53", "86 GaZn3 0.969 2.64 1.1 2.16", "87 GaZn2 0.968 2.62 1.1 1.46", "88 GaZn3 1.041 1.52 0.7 1.34", "89 GaZn2 0.988 1.86 1.2 0.36", "90 Zn4 0.983 2.06 1.0 0.75", "91 GaZn3 1.017 1.60 1.0 1.89", "92 GaZn3 1.013 1.65 0.4 1.42", "93 GaZn3 0.975 2.26 1.1 1.54", "94 GaZn2 1.044 1.55 1.0 1.06", "95 GaZn2 0.998 1.76 1.1 0.97", "96 Ga2Zn 0.996 1.95 0.5 1.71", "97 GaZn3 0.977 1.91 1.0 1.35", "98 Zn4 0.984 1.64 0.7 1.34", "99 Zn4 0.969 2.26 1.2 0.80", "100 Zn3 0.968 2.67 0.2 0.53", "101 GaZn2 0.973 2.11 0.4 1.19", "102 GaZn2 1.022 1.55 0.7 1.08", "103 Zn4 0.968 2.32 1.8 0.58", "104 GaZn3 1.031 1.52 1.3 0.90", "105 GaZn2 0.972 2.11 1.5 0.75", "106 Zn3 1.001 1.69 0.8 0.45", "107 Zn3 1.018 1.61 0.5 0.78", "108 Zn4 0.972 2.60 1.0 1.08", "109 Zn4 0.981 2.15 1.8 1.28", "110 Zn4 0.990 1.81 1.2 0.53", "111 GaZn3 0.975 2.29 1.8 0.92", "112 Zn4 1.041 1.49 1.2 0.93", "113 Zn4 0.978 2.27 0.8 0.80", "114 Zn4 1.011 1.62 0.7 1.13", "115 Zn4 0.970 2.51 0.8 1.47", "116 Zn4 0.973 1.99 0.6 0.92", "117 Zn4 0.969 2.43 0.9 1.05", "118 Zn4 0.971 2.22 0.7 1.74", "119 GaZn3 0.974 2.10 1.0 1.43", "120 Zn4 0.978 1.99 0.5 1.75", "121 Ga2Zn2 0.994 1.71 1.1 1.30", "122 Zn4 0.974 2.13 0.6 1.70", "123 Zn4 1.001 1.71 1.1 0.75", "124 Zn4 0.977 2.34 1.2 1.14", "125 Zn4 0.983 1.87 1.6 1.10", "126 GaZn2 0.991 1.67 2.1 0.00", "127 GaZn3 0.972 2.57 2.0 1.28", "128 Ga2Zn 0.992 1.83 1.4 1.25", "129 Zn4 0.970 2.40 1.0 1.05", "130 Zn4 1.001 1.71 1.0 0.93", "131 Zn4 1.032 1.49 0.6 1.83", "132 GaZn2 0.986 2.19 1.8 1.43", "133 Zn4 0.988 1.89 1.0 0.61", "134 Zn4 0.991 1.80 1.4 1.01", "135 GaZn3 0.979 2.19 0.8 1.75", "136 GaZn2 0.993 1.73 0.6 0.94", "137 GaZn2 0.964 2.42 0.8 1.23", "138 GaZn3 1.043 1.50 0.7 1.53", "139 GaZn3 1.012 1.71 1.3 0.87", "140 GaZn3 0.993 1.93 1.9 1.37", "141 GaZn2 0.999 1.81 0.2 0.68", "142 Zn4 0.986 1.99 0.8 1.67", "143 GaZn2 0.979 2.17 0.6 1.22", "144 GaZn3 0.994 1.81 0.6 1.95", "145 Zn4 0.973 2.33 1.9 1.13", "146 Zn5 0.979 1.74 0.4 1.07", "147 Zn4 0.974 2.15 2.3 0.99", "148 Zn4 1.000 1.70 0.4 1.95", "149 GaZn2 0.974 1.94 1.3 0.73"], "mean_eV": 1.17, "standard_deviation_eV": 0.41, "mean_by_metals_eV": {"Zn3": "0.59 at 3 sites", "GaZn2": "0.92 at 18 sites", "Zn4": "1.17 at 30 sites", "GaZn3": "1.39 at 22 sites"}}, "cell's_gap_eV": {"r²SCAN": 1.29, "HSE06": 2.49, "DD-PBE0": 3.56, "HISS": 3.38, "HSE06, relaxed": 2.52}, "lowest_at_charge_+1": [{"site": "O 126 (GaZn2)", "its_metals_in_the_perfect_film_(and_how_many_O_each_has)": "Ga at 1.90 Å (4 O), Zn at 1.91 Å (4 O), Zn at 1.96 Å (4 O)", "hydrogen_is": "a hydroxyl", "hydrogen": [{"nearest_O_Å": 0.991, "next_O_Å": 1.68, "between_those_O_Å": 2.62, "nearest_O's_metals": "Ga at 1.93 Å (4 O), Zn at 2.10 Å (4 O)", "Bader_charge_e": 0.62}], "H's_wavenumbers_cm⁻¹": [3210, 1210, 837], "film's_change": {"furthest_move": "Zn by 2.11 Å", "move_over_0.5_Å": "6 Zn and 6 O", "bonds_broken": "9 Zn–O", "bonds_made": "8 Zn–O"}, "atoms_within_3.5_Å_xyz": "H 0.00 0.00 0.00; O 0.07 0.98 0.15; O 0.02 -1.45 -0.84; Zn 2.11 1.16 -0.34; Ga -1.29 1.90 -0.86; Zn -0.01 -0.31 -2.57; O 1.79 0.55 -2.21; Zn -1.85 -2.05 -1.17; Ga 1.37 -2.60 -0.93; O -0.56 1.84 -2.57; O -1.97 -0.84 -2.73; O -1.25 -1.06 3.08", "formation_energy_eV": {"r²SCAN": -1.44, "HSE06": -1.23, "DD-PBE0": -0.81, "HISS": -0.89, "HSE06, relaxed": -1.22}}, {"site": "O 89 (GaZn2)", "its_metals_in_the_perfect_film_(and_how_many_O_each_has)": "Ga at 1.83 Å (4 O), Zn at 1.93 Å (4 O), Zn at 1.94 Å (4 O)", "hydrogen_is": "a hydroxyl", "hydrogen": [{"nearest_O_Å": 0.988, "next_O_Å": 1.86, "between_those_O_Å": 2.83, "nearest_O's_metals": "Ga at 1.89 Å (4 O), Zn at 1.96 Å (4 O)", "Bader_charge_e": 0.61}], "H's_wavenumbers_cm⁻¹": [3301, 1136, 823], "film's_change": {"furthest_move": "O by 1.21 Å", "move_over_0.5_Å": "3 O and 2 Zn", "bonds_broken": "4 Zn–O", "bonds_made": "1 Zn–O"}, "atoms_within_3.5_Å_xyz": "H 0.00 0.00 0.00; O -0.90 0.39 -0.11; O 1.58 -0.84 0.51; Ga -1.39 0.61 1.70; Zn -1.01 2.11 -1.06; O 0.16 1.31 2.36; Ga 2.48 -0.45 -1.06; O -0.57 -2.65 -0.87; Zn 0.90 -2.67 0.46; O -1.85 -1.18 1.96; Zn -2.16 -2.20 0.16; O 2.75 1.37 -0.66; O 1.67 -0.67 -2.70; O 0.17 3.37 -0.01; O 0.41 2.36 -2.47; Zn 2.33 -0.89 2.42", "formation_energy_eV": {"r²SCAN": -1.08, "HSE06": -0.89, "DD-PBE0": -0.46, "HISS": -0.62, "HSE06, relaxed": -0.88}}], "lowest_H⁻_at_charge_−1,_from_149_starts": [{"hydrogen_is": "H on metal", "hydrogen": [{"nearest_O_Å": 2.681, "its_metals": "Zn at 1.64 Å (3 O), Zn at 1.78 Å (3 O), Zn at 1.95 Å (3 O)", "Bader_charge_e": -0.47}], "H's_wavenumbers_cm⁻¹": [1609, 894, 672], "film's_change": {"furthest_move": "Zn by 1.75 Å", "move_over_0.5_Å": "1 Zn and 1 O", "bonds_broken": "2 Zn–O", "bonds_made": "1 Zn–O"}, "atoms_within_3.5_Å_xyz": "H 0.00 0.00 0.00; Zn -0.09 1.61 -0.32; Zn 0.50 -1.39 -1.00; Zn 1.14 -0.53 1.49; O 1.63 -2.08 0.45; O -0.16 -0.12 2.77; O -1.16 -2.23 -1.22; O -1.98 1.86 -0.93; O 1.15 2.16 -1.64; O 2.11 -0.84 -1.96; O -0.43 2.81 1.18; O 2.68 0.60 1.41; Zn -1.91 -0.77 2.62; Zn -0.26 1.82 2.82; Ga 2.43 0.99 -2.29", "formation_energy_eV": {"r²SCAN": 0.06, "HSE06": -0.22, "DD-PBE0": -0.71, "HISS": -0.68, "HSE06, relaxed": -0.23}, "notes": ["It came from the search at a single site, whose runs are in that one's record."]}, {"hydrogen_is": "H on metal", "hydrogen": [{"nearest_O_Å": 2.716, "its_metals": "Zn at 1.63 Å (3 O), Zn at 1.69 Å (3 O)", "Bader_charge_e": -0.45}], "H's_wavenumbers_cm⁻¹": [1673, 967, 614], "film's_change": {"furthest_move": "O by 1.18 Å", "move_over_0.5_Å": "1 O", "bonds_broken": "1 Zn–O"}, "atoms_within_3.5_Å_xyz": "H 0.00 0.00 0.00; Zn 0.06 1.58 -0.42; Zn 0.64 -1.28 -0.90; Zn 1.52 -0.39 1.63; O 0.01 -0.10 2.71; O 1.83 -1.96 0.53; O -0.94 -2.26 -1.32; O -1.87 1.80 -1.06; O 2.67 0.99 1.04; O -0.38 2.83 1.02; O 1.30 2.12 -1.74; O 2.23 -0.88 -2.01; Zn -1.72 -0.79 2.51; Zn -0.19 1.83 2.65; Ga -3.20 1.13 0.01; O -3.15 -0.03 1.39", "formation_energy_eV": {"r²SCAN": 0.06, "HSE06": -0.19, "DD-PBE0": -0.66, "HISS": -0.59, "HSE06, relaxed": -0.2}}, {"hydrogen_is": "H on metal", "hydrogen": [{"nearest_O_Å": 2.73, "its_metals": "Zn at 1.62 Å (3 O), Zn at 1.70 Å (3 O)", "Bader_charge_e": -0.4}], "H's_wavenumbers_cm⁻¹": [1594, 1089, 486], "film's_change": {"furthest_move": "O by 1.02 Å", "move_over_0.5_Å": "2 O and 1 Zn", "bonds_broken": "2 Zn–O", "bonds_made": "1 Zn–O"}, "atoms_within_3.5_Å_xyz": "H 0.00 0.00 0.00; Zn 0.40 -0.32 -1.53; Zn -1.31 1.04 0.32; O -2.47 0.41 -1.08; O 0.29 -0.35 2.70; O 2.35 -0.57 -1.36; Zn -0.88 -1.74 2.19; O -0.79 2.94 0.61; O -1.14 -2.01 -2.09; O 2.23 1.76 1.64; O -2.28 1.26 2.11; Ga 2.02 0.28 2.68; O 0.39 -0.14 -3.45", "formation_energy_eV": {"r²SCAN": 0.38, "HSE06": 0.15, "DD-PBE0": -0.33, "HISS": -0.31, "HSE06, relaxed": 0.14}}], "level_(+1/−1)_with_H⁻_alone_at_−1,_from_the_conduction_edge_eV": {"r²SCAN": 0.75, "HSE06": 0.5, "DD-PBE0": 0.05, "HISS": 0.1, "HSE06, relaxed": 0.49}, "methods_agree_on_its_sign": true, "lowest_hydroxyls_beside_two_trapped_electrons_at_charge_−1,_from_375_starts": [{"hydrogen_is": "a hydroxyl", "hydrogen": [{"nearest_O_Å": 1.0, "next_O_Å": 1.73, "between_those_O_Å": 2.72, "nearest_O's_metals": "Zn at 1.95 Å (4 O), Zn at 2.06 Å (4 O), Zn at 2.17 Å (3 O)", "Bader_charge_e": 0.61}], "trapped_electrons": {"of_the_highest_filled_level": "Zn with 3 O has 18% (and gains 0.48 e), Zn with 3 O has 15% (and gains 0.35 e), Zn with 3 O has 10% (and gains 0.22 e)", "closest_of_those_metals": "Zn–Zn at 2.45 Å, against 2.98 in the perfect film"}, "H's_wavenumbers_cm⁻¹": [3018, 1143, 1101], "film's_change": {"furthest_move": "O by 1.24 Å", "move_over_0.5_Å": "1 O and 1 Zn", "bonds_broken": "1 Zn–O"}, "atoms_within_3.5_Å_xyz": "H 0.00 0.00 0.00; O 0.44 -0.42 0.79; O -0.80 0.45 -1.47; Zn 2.34 -0.52 -0.01; Zn -2.33 -0.34 -0.46; Zn 0.57 0.99 2.13; Zn -1.07 -1.91 1.23; Ga 0.33 -0.69 -2.45; O 2.00 -0.09 -1.88; O -2.64 1.16 0.89; Zn -0.85 2.30 -2.05; O 0.57 2.86 1.32; Zn -1.49 2.70 1.15; O 0.00 -2.51 -2.13; Zn -1.69 -2.73 -0.99", "formation_energy_eV": {"r²SCAN": 0.15, "HSE06": -0.06, "DD-PBE0": -0.48, "HISS": -0.23, "HSE06, relaxed": -0.08}, "notes": ["Here, in r²SCAN, the highest filled level lies over the conduction edge or within 0.3 eV of it, so in a larger cell the band may take its electrons."]}, {"hydrogen_is": "a hydroxyl", "hydrogen": [{"nearest_O_Å": 0.984, "next_O_Å": 1.75, "between_those_O_Å": 2.71, "nearest_O's_metals": "Zn at 1.90 Å (4 O), Zn at 1.98 Å (4 O)", "Bader_charge_e": 0.6}], "trapped_electrons": {"of_the_highest_filled_level": "Zn with 2 O has 14% (and gains 0.50 e), Ga with 3 O has 12% (and gains 0.66 e)", "closest_of_those_metals": "Zn–Ga at 2.48 Å, against 5.00 in the perfect film"}, "H's_wavenumbers_cm⁻¹": [3298, 1138, 867], "film's_change": {"furthest_move": "Zn by 1.46 Å", "move_over_0.5_Å": "3 Zn, 3 O and 1 Ga", "bonds_broken": "1 Ga–O and 4 Zn–O", "bonds_made": "2 Zn–O"}, "atoms_within_3.5_Å_xyz": "H 0.00 0.00 0.00; O 0.50 -0.37 0.77; O -0.98 0.18 -1.44; Zn 2.31 -0.51 -0.02; Zn -2.37 -0.33 -0.20; Zn 0.52 0.91 2.18; Ga 0.31 -0.80 -2.38; O 1.97 -0.16 -1.91; Zn -0.87 2.17 -1.99; O 0.93 2.64 -1.38; O -2.71 1.17 1.01; O 0.50 2.85 1.52; Zn -1.51 2.68 1.24; O -0.01 -2.64 -2.01; O -2.50 -1.68 1.56", "formation_energy_eV": {"r²SCAN": 0.19, "HSE06": -0.08, "DD-PBE0": -0.5, "HISS": -0.26, "HSE06, relaxed": -0.1}, "notes": ["The film doesn't go back once this form is undone, but in r²SCAN stays 0.67 eV over where it began, which could hide a gain of its own."]}, {"hydrogen_is": "a hydroxyl", "hydrogen": [{"nearest_O_Å": 0.969, "next_O_Å": 2.15, "between_those_O_Å": 2.92, "nearest_O's_metals": "Zn at 2.03 Å (4 O), Zn at 2.05 Å (4 O), Zn at 2.08 Å (4 O)", "Bader_charge_e": 0.59}], "trapped_electrons": {"of_the_highest_filled_level": "Zn with 3 O has 20% (and gains 0.59 e), Zn with 3 O has 15% (and gains 0.36 e), Zn with 3 O has 12% (and gains 0.26 e)", "closest_of_those_metals": "Zn–Zn at 2.50 Å, against 3.11 in the perfect film"}, "H's_wavenumbers_cm⁻¹": [3661, 823, 674], "film's_change": {"furthest_move": "O by 3.68 Å", "move_over_0.5_Å": "2 O and 1 Zn", "bonds_broken": "5 Zn–O", "bonds_made": "4 Zn–O"}, "atoms_within_3.5_Å_xyz": "H 0.00 0.00 0.00; O -0.14 0.31 -0.91; O -0.44 0.79 1.96; O 1.11 -1.87 1.32; Zn 1.35 1.68 1.47; Zn -0.41 2.37 -1.04; Zn 1.26 0.11 -2.37; Zn -0.41 -1.27 2.33; Zn -1.72 -0.28 -2.07; Ga -2.09 1.49 1.37; O 1.21 2.90 -0.14; O -3.19 0.23 0.64; O -1.99 2.77 -0.03", "formation_energy_eV": {"r²SCAN": 0.19, "HSE06": -0.03, "DD-PBE0": -0.44, "HISS": -0.21, "HSE06, relaxed": -0.04}, "notes": ["The film doesn't go back once this form is undone, but in r²SCAN stays 1.18 eV over where it began, which could hide a gain of its own."]}], "that_level_with_the_lower_of_H⁻_and_a_hydroxyl_beside_two_trapped_electrons_eV": {"r²SCAN": 0.75, "HSE06": 0.5, "DD-PBE0": 0.05, "HISS": 0.1, "HSE06, relaxed": 0.49}, "methods_agree_on_that_one's_sign": true, "notes": ["The defect was undone at 58 minima of charge +1, and the film gained under 0.05 eV at each."], "run_times": ["rough r²SCAN relaxations of a search, in our DFT code, 165 runs (150 to 151 atoms): 48 to 1,972 s each on 4 vCPUs (AMD EPYC, Intel Xeon).", "r²SCAN single points at the search's sites, with the search for lower states, in our DFT code, 5 runs (151 atoms): 16 to 87 s each on one H100.", "r²SCAN relaxation and single point, in our DFT code, 17 runs (150 to 151 atoms): 129 to 557 s each on 8 vCPUs (AMD EPYC, Intel Xeon).", "single points in HSE06, DD-PBE0, HISS, with the search for lower states, in our DFT code, 33 runs (150 to 151 atoms): 35 to 84 s each on one H100.", "HSE06 relaxation and single point, in our DFT code, 14 runs (150 to 151 atoms): 19 to 41 s each on one H100.", "single points in r²SCAN, HSE06, DD-PBE0, HISS, with the search for lower states, in our DFT code (150 atoms): 101 s on one H100.", "single points in HSE06, with the search for lower states, in our DFT code (150 atoms): 35 s on one H100.", "the whole cell's rough r²SCAN force constants, by finite differences, in our DFT code, 27 runs (151 atoms): 101 to 178 s each on one H100.", "r²SCAN saddle search and single point, in our DFT code, 19 runs (151 atoms): 132 to 621 s each on 8 vCPUs (AMD EPYC, Intel Xeon).", "HSE06 saddle search and single point, in our DFT code, 18 runs (151 atoms): 22 to 35 s each on one H100.", "the molecule H₂ in each method, in our DFT code (2 atoms): 46 s on one H200.", "r²SCAN force constants by finite differences, in our DFT code, 13 runs (151 atoms): 117 to 323 s each on 8 vCPUs (AMD EPYC)."]}